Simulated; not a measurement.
{"formula": "Sr2Ag2SbP", "space_group": "P-6m2", "property": "lattice thermal conductivity", "of": {"temperature_K": 300}, "method": {"name": "the phonons' Boltzmann equation with three-phonon, four-phonon and isotope scattering but none by electrons, and wave-like tunnelling between branches, on forces from r²SCAN+rVV10", "program": "The DFT code, phono3py 4.13 and FourPhonon 1.3, with our own scripts for the force constants", "known_error": "In our test of r²SCAN near 300 K on 44 crystals that are bonded in three dimensions, it lay typically 13% above single crystals' measured values and 50% above polycrystals', and one in ten was off by a factor of 2. None of those was a metal or a magnet, or held hydrogen."}, "notes": ["Sb and P are ordered here on sites with like surroundings, over which a real sample may mix them at random. The conductivity is the ordered model's. Scattering by disorder is left out, so the disordered alloy's may be several times lower, above all where it mixes unlike masses.", "The conductivity is a mean over directions, for the perfect lattice as it is at 0 K, whether or not that survives to this temperature.", "The force constants were fitted to the forces in 124 randomly displaced supercells, without the long-range forces of Born charges, which need a gap.", "The strongest bonds set the cubic forces' share, which says little of a loosely held atom.", "The carriers' medians are weighted by the heat that each mode carries, and that of the free path needn't be the product of the other two. These medians follow whichever modes still carry the heat, so more scattering can raise them.", "Branches are counted from the lowest at each wavevector.", "The phonons' mesh has 2,025 wavevectors, and a listed mode's share of the heat is that of all its equivalent wavevectors together. The modes nearest Γ also stand for the longer waves that the mesh misses, so their shares, and those of the lowest frequencies, depend on the mesh.", "Tunnelling between branches is in the conductivity, and is left out of the shares of the heat and of the medians.", "An element's sites are numbered in the order in which the structure lists them.", "The heat capacity and the diffusivity too are the vibrations' alone.", "The supercells' electrons are smeared by 0.2 eV, which weakens any anomaly that comes from the Fermi surface.", "Wavevectors q are in the reciprocal axes of the conventional cell.", "The values leave out spin–orbit coupling."], "caution": "The crystal's structure or ground state is in some doubt; see the notes after the results.", "values": {"conductivity_W_per_m_K": 1.6, "conductivity_by_axis_W_per_m_K": {"a": 1.8, "b": 1.8, "c": 1.2}, "isotopically_pure_conductivity_W_per_m_K": 1.6, "conductivity_in_100_nm_grains_W_per_m_K": 1.2, "conductivity_by_axis_within_one_100_nm_grain_W_per_m_K": {"a": 1.4, "b": 1.4, "c": 0.77}, "frequency_below_which_heat_is_carried_in_100_nm_grains_cm-1": {"50%": 53, "90%": 145}, "percent_of_heat_by_the_lowest_three_branches_in_100_nm_grains": 53, "lattice_thermal_diffusivity_mm2_per_s": 1.0, "isochoric_heat_capacity_MJ_per_m3_K": 1.57, "heat_carriers": {"median_free_path_nm": 20, "median_speed_km_per_s": 2.1, "median_lifetime_ps": 7.8, "percent_of_heat_capacity_that_carries_half_the_heat": 1.0}, "frequency_below_which_heat_is_carried_cm-1": {"50%": 38, "90%": 119}, "percent_of_heat_by_frequency_cm-1": {"0 to 20": 18, "20 to 40": 33, "40 to 60": 14, "60 to 80": 15, "80 to 100": 7, "100 to 120": 3, "120 to 140": 2, "140 to 160": 1, "160 to 180": 1, "180 to 200": 2, "over 200": 4}, "percent_of_heat_by_branch": {"1": 17, "2": 21, "3": 25, "4": 5, "5": 5, "6": 6, "7 to 18": 20}, "modes_that_carry_the_most_heat": [{"branch": 3, "at": "q = (1/15, 0, 1/9)", "equivalent_wavevectors": 12, "frequency_cm-1": 29, "speed_km_per_s": 4.2, "lifetime_ps": 22, "percent_of_heat": 6.4}, {"branch": 3, "at": "q = (1/15, 0, 0)", "equivalent_wavevectors": 6, "frequency_cm-1": 26, "speed_km_per_s": 4.5, "lifetime_ps": 30, "percent_of_heat": 6.3}, {"branch": 3, "at": "q = (0, 0, 1/9)", "equivalent_wavevectors": 2, "frequency_cm-1": 14, "speed_km_per_s": 3.2, "lifetime_ps": 170, "percent_of_heat": 4.6}, {"branch": 1, "at": "q = (1/15, 0, 1/9)", "equivalent_wavevectors": 12, "frequency_cm-1": 16, "speed_km_per_s": 2.1, "lifetime_ps": 48, "percent_of_heat": 3.4}, {"branch": 2, "at": "q = (1/15, 0, 0)", "equivalent_wavevectors": 6, "frequency_cm-1": 14, "speed_km_per_s": 2.4, "lifetime_ps": 60, "percent_of_heat": 3.4}, {"branch": 2, "at": "q = (1/15, 0, 1/9)", "equivalent_wavevectors": 12, "frequency_cm-1": 17, "speed_km_per_s": 2.3, "lifetime_ps": 30, "percent_of_heat": 2.6}, {"branch": 1, "at": "q = (1/15, 0, 0)", "equivalent_wavevectors": 6, "frequency_cm-1": 13, "speed_km_per_s": 2.2, "lifetime_ps": 34, "percent_of_heat": 1.7}, {"branch": 3, "at": "q = (1/15, 0, 2/9)", "equivalent_wavevectors": 12, "frequency_cm-1": 37, "speed_km_per_s": 3.5, "lifetime_ps": 9.2, "percent_of_heat": 1.5}], "heat_capacity_weighted_anharmonic_linewidth_percent_of_frequency": 3.0, "cubic_forces_at_classical_thermal_displacements_percent_of_harmonic": 21, "four_phonon_percent_of_heat_carrying_phonons_scattering": 14, "tunnelling_percent_of_conductivity": 5}, "structure": {"cell": {"a": 4.598, "c": 8.387}, "sites": [["Sr", "2g", 0, 0, 0.2377], ["Ag", "1c", "1/3", "2/3", 0], ["Ag", "1f", "2/3", "1/3", 0.5], ["Sb", "1d", "1/3", "2/3", 0.5], ["P", "1e", "2/3", "1/3", 0]], "relaxed_in": "r²SCAN+rVV10", "starting_structure": "a calculated one from the Open Quantum Materials Database"}, "ground_state": {"method": "r²SCAN+rVV10", "program": "dft", "energy_above_hull_meV_per_atom": 41, "magnetic_order": "none"}, "notes_on_the_results": {"notes": ["In r²SCAN+rVV10 the crystal has no gap, or one of under 0.1 eV. Heat that electrons carry, which is most of a good metal's, is left out, and so is their scattering of phonons. In our test, InAs, InSb and black phosphorus, whose calculated gaps are under 0.1 eV, came within 13% of their measured conductivities. Cu, TiC and θ-TaN came within 15% of the lattice's part in published calculations that have that scattering, but W was 4 times as high. Al was about 2 to 3.5 times as high as published even without it. TiN, HfN, TaC and NbC, which were checked for their high values, were 4 to 9 times as high as published lattice parts.", "The conductivity would be 20% higher without four-phonon scattering, and 1% lower in the relaxation-time approximation.", "Our own correction for the longest sound waves, which phono3py's mesh samples poorly, gives 11% of the conductivity.", "The grains' walls are taken to scatter every phonon. The conductivity in grains includes 0.08 W/(m K) of tunnelling, which was calculated again with the walls' scattering added to the modes' widths. The values by axis within one grain include tunnelling.", "Tunnelling isn't calculated again for the mean values without four-phonon scattering and with one isotope of each element, but is held at 0.08 W/(m K).", "By the fitted force constants, the lowest optical mode at Γ is 43 cm⁻¹, moving the atoms mostly along c, with 59% of its kinetic energy on Ag (59% on Ag2) and 37% on Sb; and the lowest mode of the waves that double the cell, at A, is 38 cm⁻¹, moving the atoms mostly perpendicular to c, with 39% of its kinetic energy on Sb, 37% on Ag (37% on Ag2) and 24% on Sr. Under 40 cm⁻¹ the fit can be off by tens of cm⁻¹, and can hide a weak instability. A mode can be low because its atoms are heavy, so these shares needn't show which atom is held most loosely.", "A separate calculation of its harmonic spectrum, by frozen waves, found no imaginary mode at its own wavevectors.", "The remaining notes are on the crystal's structure and ground state.", "The crystal's relaxation began in space group P3m1 with 6 atoms in the primitive cell, and ended within 0.03 Å of the higher symmetry of space group P-6m2.", "The ground state's bands, in r²SCAN+rVV10, touch or overlap only slightly, and that functional can close a real gap."]}, "run_times": {"this_property": ["Drawing of randomly displaced supercells: 1 s on 4 vCPUs (AMD EPYC).", "r²SCAN+rVV10 single point, 128 runs: from 9 s (18 atoms, 3×3×3 k-mesh) to 52 s (30 atoms, 64 k-points) on 16 vCPUs, summing to 45 min.", "phono3py and FourPhonon, phonon Boltzmann transport with three-phonon scattering and randomly sampled four-phonon processes, after a fit of force constants to given forces (6 atoms, 2,025 three-phonon q-points): 2.2 min on 16 vCPUs (AMD EPYC).", "Together these used 13 vCPU-hours."]}}